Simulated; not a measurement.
{"formula": "CeThS4", "space_group": "P4/mmm", "property": "orbital make-up of the electronic states", "method": {"name": "r²SCAN, with Löwdin's projections of the states", "program": "our DFT code", "known_error": "In our tests on 61 crystals, our DFT code and VASP agreed within 0.05 eV on a centre and 1 point on a share nine times in ten, but another choice of orbitals often changes a share by 10 to 60% of itself, and typically moves a centre by 0.1 eV, or by 0.3 for an early metal's d and 0.7 for a metal's p."}, "notes": ["Our DFT code projects the states on free atoms' orbitals, made orthogonal by Löwdin's method, and our own script averages over energy, so counts and shares are approximate.", "A shell's centre is the mean energy of the middle 80% of its filled states, over all its element's atoms, and its marks are the means around their 10% and 90% points. Its count includes its share of the bonds, so a formally empty shell has one too.", "The shares of the highest filled and the lowest empty state are means over any states that are degenerate with them. Those within 0.3 eV can differ, since a flatter band nearby can outweigh that state.", "In reality the 5f states of Th are much changed by spin–orbit coupling and by correlation, which are left out, so their figures are only a rough guide.", "The rest of the states lies in shells that aren't named, such as most elements' outer s, or in no orbital, as between the atoms. Most metals' empty p shells aren't projected on, so their neighbours' counts and shares take in part of that weight.", "The d shells of Ce and Th are wide enough to take in part of the neighbours' states, so their weight in the filled states can be too high.", "The f shell of Th is empty in the free atom, so its count is mixed in from other states, and its weight in the filled states depends much on the projection.", "These states are calculated without spin–orbit coupling, which would split Ce 4f, Th 5f and Th 6d.", "The remaining notes are on the crystal's structure and ground state.", "r²SCAN leaves the 4f electron of trivalent Ce at the Fermi level, which can make an insulator a metal. A partly filled 4f shell has several states in r²SCAN, and a calculation can end in one that is up to 0.1 eV per atom above the lowest."], "caution": "The crystal's structure or ground state is in some doubt; see the notes after the results.", "values": {"filled_shells": {"Ce 5d": {"electrons_per_atom": 2.0, "centre_eV": null, "lower_mark_eV": null, "upper_mark_eV": -0.7}, "Ce 4f": {"electrons_per_atom": 1.1, "centre_eV": -0.84, "lower_mark_eV": -2.2, "upper_mark_eV": -0.3}, "Th 6d": {"electrons_per_atom": 2.2, "centre_eV": null, "lower_mark_eV": null, "upper_mark_eV": -0.8}, "Th 5f": {"electrons_per_atom": 0.7, "centre_eV": -1.31, "lower_mark_eV": -4.8, "upper_mark_eV": -0.3}, "S 3p": {"electrons_per_atom": 4.5, "centre_eV": -1.9, "lower_mark_eV": -3.4, "upper_mark_eV": -0.4}}, "shares_within_0.3_eV_of_the_valence_band_top_percent": {"S 3p": 78, "Ce 4f": 9, "Th 5f": 6, "Ce 5d": 3, "Th 6d": 2, "the rest": 2}, "shares_within_0.3_eV_of_the_conduction_band_bottom_percent": {"Ce 4f": 95, "S 3p": 3, "Th 6d": 1, "Th 5f": 1, "Ce 5d": 1, "the rest": 1}, "shares_of_the_highest_filled_state_percent": {"S 3p": 86, "Th 5f": 7, "Ce 5d": 5, "the rest": 2}, "shares_of_the_lowest_empty_state_percent": {"Ce 4f": 98, "Th 6d": 2}}, "structure": {"cell": {"a": 4.685, "c": 6.619}, "sites": [["Ce", "1a", 0, 0, 0], ["Th", "1d", 0.5, 0.5, 0.5], ["S", "4i", 0, 0.5, 0.247]], "relaxed_in": "r²SCAN", "starting_structure": "a calculated one from the Alexandria database"}, "ground_state": {"method": "r²SCAN", "program": "our DFT code", "energy_above_hull_meV_per_atom": 28, "magnetic_order": "none"}, "notes_on_the_results": {"notes": ["Part of Ce 5d lies far down, among the s bands, which pull its lower mark down to −11.5 eV, and can pull its centre too, which comes out at −3.61 eV, so neither is given as a value.", "Part of Th 6d lies far down, among the s bands, which pull its lower mark down to −11.5 eV, and can pull its centre too, which comes out at −3.89 eV, so neither is given as a value.", "Energies are from the valence-band top, and states are counted down to −12 eV, or −17 for Ce 5d, Th 6d and S 3p. A shell may have gaps between its marks, so its centre is a mean and needn't be a level. Weight in a distant band can pull a mark far out, and the centre too.", "The remaining notes are on the crystal's structure and ground state.", "At its size, the gap in r²SCAN is typically 20 to 40% too narrow, by our tests, and can be under half the real one.", "Its Ce comes out tetravalent, with no moment, which is doubtful in a compound without N, O, F or Cl: in our tests Ce was trivalent in all 30 such compounds that had a gap and a measured structure, though most of their formulas ask for that. So the real crystal, if it exists, may have moments on Ce, and then a narrower gap or none, whatever the method's usual error."]}, "run_times": {"this_property": ["Our DFT code, r²SCAN single point with density of states (6 atoms, 180 k-points, 1,296-point k-mesh for the density of states): 36 s on 4 vCPUs (Intel Xeon)."]}}